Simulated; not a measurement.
{"formula": "BaSrAu2Sb2", "space_group": "P-3m1", "property": "relaxed structure and formation energy", "method": {"name": "r²SCAN+rVV10", "program": "dft", "known_error": "On compounds with a large volume per atom in our tests, it missed measured formation enthalpies by 0.06 eV per atom and volumes by 1.7% on average. Its competing phases and elements may have used one too. Put on one zero, their energies agreed within 0.13 meV per atom in nine of ten, but about one magnetic run in fifty ended in another state."}, "notes": ["A learned potential took the relaxation's first steps, and DFT finished it. No distortion of lower symmetry was looked for, except any that an order of spins or orbitals brings, so the crystal may be unstable against one.", "The values with spin–orbit coupling rest on a further run, with no atom moved. All the others leave it out.", "The hull is built from a list of measured and predicted phases of these elements, in the same method. Most of those were relaxed by a learned potential and then loosely by DFT, which in a few left the potential's cell as it was.", "In our tests the cohesive energies of 22 transition metals missed by 0.4 eV per atom on average, and a compound carries its elements' errors in proportion.", "The states at the Fermi level are averaged over about 0.1 eV.", "Our list of phases has no other structure of this formula, so none was compared."], "structure": {"cell": {"a": 4.737, "c": 8.975}, "sites": [["Ba", "1a", 0, 0, 0], ["Sr", "1b", 0, 0, 0.5], ["Au", "2d", "1/3", "2/3", 0.269], ["Sb", "2d", "1/3", "2/3", 0.7423]], "relaxed_in": "r²SCAN+rVV10", "before_relaxation": {"source": "a calculated one from the Open Quantum Materials Database", "space_group": "P-3m1", "cell": {"a": 4.797, "c": 9.081}, "sites": [["Ba", "1a", 0, 0, 0], ["Sr", "1b", 0, 0, 0.5], ["Au", "2d", "1/3", "2/3", 0.2672], ["Sb", "2d", "1/3", "2/3", 0.7408]]}}, "values": {"formation_energy_eV_per_atom": -1.034, "energy_above_hull_meV_per_atom": 0, "cohesive_energy_eV_per_atom": 3.93, "band_gap_eV": 0.0, "states_at_fermi_level_per_eV_per_atom": 0.03, "unenhanced_sommerfeld_coefficient_mJ_per_K2_per_mol_of_atoms": 0.07, "density_g_per_cm3": 8.21, "volume_Å3_per_atom": 29.07, "magnetic_order": "none", "formation_energy_with_spin_orbit_eV_per_atom": -1.036, "band_gap_with_spin_orbit_eV": 0.0, "states_at_fermi_level_with_spin_orbit_per_eV_per_atom": 0.02, "dimensions_of_bonding": 3, "is_polar": false, "nearest_neighbours_Å": {"Au–Sb": 2.74, "Sr–Au": 3.43, "Ba–Sb": 3.58}, "neighbours": {"Ba": "6 Sb at 3.58 Å and 6 Au at 3.65 Å", "Sr": "6 Au at 3.43 Å and 6 Sb at 3.49 Å", "Au": "3 Sb at 2.74 Å, 3 Sr at 3.43 Å and 3 Ba at 3.65 Å", "Sb": "3 Au at 2.74 Å, 3 Sr at 3.49 Å and 3 Ba at 3.58 Å"}, "lowest_mixture_of_other_formulas": [{"formula": "BaAuSb", "space_group": "P6_3/mmc", "share_of_atoms": 0.5, "formation_energy_eV_per_atom": -1.061, "structure_is_from": "the Materials Project"}, {"formula": "SrAuSb", "space_group": "P6_3/mmc", "share_of_atoms": 0.5, "formation_energy_eV_per_atom": -1.002}], "energy_above_that_mixture_meV_per_atom": -3}, "notes_on_the_results": {"notes": ["The formation energy is relative to bcc Ba, fcc Sr (ferromagnetic in r²SCAN+rVV10, unlike the real metal; the moments lower it by about 8 meV per atom), fcc Au and rhombohedral Sb.", "The relaxed crystal is itself among the listed phases, one from OQMD.", "No lower state came from starting with parallel spins.", "It has no gap, as the valence and conduction bands overlap, by at least 0.36 eV.", "With spin–orbit coupling it has no gap, as the valence and conduction bands overlap by at least 0.18 eV. Without it there is none, as they overlap by at least 0.36 eV. The two overlaps come from different k-points, so a change in them needn't all be the coupling's."]}, "run_times": {"relaxation_and_ground_state": ["The learned potential PET-MAD, first guess at the structure, which DFT may not use (6 atoms): 10 s on 4 vCPUs (Intel Xeon).", "r²SCAN+rVV10 single point, 5 runs (6 atoms): from 13 s (75 k-points, spin-polarised) to 22 s (576 k-points) on 4 vCPUs (AMD EPYC), summing to 83 s.", "r²SCAN+rVV10 relaxation (6 atoms, 144 k-points, 5 steps): 26 s on 4 vCPUs (AMD EPYC).", "r²SCAN+rVV10 relaxation (6 atoms, 243 k-points, 4 steps): 8 s on 16 vCPUs (AMD EPYC).", "r²SCAN+rVV10 single point with band energies, 2 runs (6 atoms, 375 k-points): 11 s (bands at 161 k-points) and 18 s (bands at 575 k-points) on 16 vCPUs (AMD EPYC).", "r²SCAN+rVV10 single point with band energies, 2 runs (6 atoms, 375 k-points): 12 s (bands at 15 k-points) and 17 s (bands at 19 k-points) on 4 vCPUs (AMD EPYC).", "r²SCAN+rVV10 single point with density of states (6 atoms, 144 k-points, 1,152-point k-mesh for the density of states): 20 s on 4 vCPUs (AMD EPYC).", "r²SCAN+rVV10+SOC single point with density of states (6 atoms, 144 k-points, 1,152-point k-mesh for the density of states): 20 s on 16 vCPUs (AMD EPYC).", "r²SCAN+rVV10+SOC single point with band energies (6 atoms, 144 k-points, bands at 9 k-points): 9 s on 16 vCPUs (AMD EPYC).", "Together these used 29 vCPU-minutes."]}}